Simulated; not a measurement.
{"formula": "Li2UMo2O10", "space_group": "P-1", "property": "band gap", "method": {"name": "HSE06, without phonons or spin–orbit coupling, but for the values that name the coupling", "program": "dft"}, "notes": ["The change that spin–orbit coupling makes to the gap is from HSE06 made self-consistent with it.", "Coordinates of k are in the reciprocal axes of the conventional cell."], "structure": {"cell": {"a": 5.391, "b": 5.814, "c": 8.241, "alpha": 108.1, "beta": 100.44, "gamma": 104.6}, "sites": [["Li", "2i", 0.4768, 0.2148, 0.4263], ["U", "1a", 0, 0, 0], ["Mo", "2i", 0.0813, 0.3459, 0.6949], ["O", "2i", 0.0235, 0.6256, 0.8243], ["O", "2i", 0.2085, 0.2072, 0.8439], ["O", "2i", 0.2215, 0.8724, 0.4555], ["O", "2i", 0.3043, 0.4316, 0.5777], ["O", "2i", 0.31, 0.061, 0.1593]], "relaxed_in": "r²SCAN", "starting_structure": "a measured one from the Crystallography Open Database"}, "values": {"band_gap_eV": 4.62, "gap_type": "indirect, but nearly direct", "valence_top_at": "zone-boundary point k = (0.5, −0.5, 0)", "conduction_bottom_at": "zone-boundary point k = (0, 0, 0.5)", "least_direct_gap_eV": 4.63, "least_direct_gap_at": "zone-boundary point k = (0, 0, 0.5)", "band_gap_with_spin_orbit_eV": 4.3, "least_direct_gap_with_spin_orbit_eV": 4.31}, "ground_state": {"method": "r²SCAN", "program": "dft", "energy_above_hull_meV_per_atom": 0, "band_gap_eV": 2.81, "band_gap_with_spin_orbit_eV": 2.51, "magnetic_order": "none"}, "notes_on_the_results": {"notes": ["A uranyl group also absorbs light from about 2.5 eV (Skrodzki et al., 2018, Sci. Rep. 8, 11629), by an excitation within the group, which a band gap leaves out."]}, "run_times": {"this_property": ["HSE06 single point with band energies, 2 runs (15 atoms): 35 s (18 k-points, bands at 3 k-points) and 2.9 min (60 k-points, bands at 8 k-points) on 16 vCPUs (AMD EPYC).", "HSE06+SOC single point with band energies (15 atoms, 18 k-points, bands at 3 k-points): 4.4 min on 16 vCPUs (AMD EPYC).", "Together these used 2.1 vCPU-hours."]}}